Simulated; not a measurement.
{"formula": "CdIn4P4Se", "space_group": "R3m", "property": "point defect", "of": {"defect": "P vacancy", "site": ["P", "3a", 0, 0, 0.0484]}, "method": {"name": "DD-RSH-CAM supercell at one k-point, with the atoms held where r²SCAN+rVV10 left them after a search in PBEsol, and corrected for its size", "program": "VASP 6.6.1, with our DFT code for the band gap and the permittivities, and pydefect 0.10.1 for the correction", "known_error": "Seven anion vacancies' levels were 0.2 eV from measured ones on average."}, "notes": ["Charges from +3 to −1 were calculated, in a supercell of 70 atoms whose images lie 11.1 Å apart. There, at one mean-value k-point, away from Γ, VASP relaxed 15 defect structures with PBEsol, and then, with r²SCAN+rVV10, the best at each charge that the defect held. A relaxation stops, often at its first step in the second functional, once it is predicted to gain under 4 meV more in the first or 8 meV in the second, and that gain is counted. One that runs out of steps may have up to 50 meV left. The size correction (after Kumagai and Oba) uses a static permittivity of 12.1 to 12.2 by axis. Of three sites it is on the one that is lowest at a charge of +3, by 0.62 and 0.77 eV in PBEsol. Its other charges were started only there, and on another site its levels may differ. Of the four sites that P has, only three were calculated."], "caution": "Some of these results are doubtful; see the notes after them.", "values": {"host_band_gap_eV": 1.34, "stable_charges": [3, 1, -1], "further_charges_may_be_stable": true, "transition_levels": [{"charges": "+3/+1", "above_valence_band_eV": 0.4, "below_conduction_band_eV": 0.94}, {"charges": "+1/-1", "above_valence_band_eV": 1.27, "below_conduction_band_eV": 0.07}]}, "structure": {"cell": {"a": 4.178, "c": 51.618}, "sites": [["Cd", "3a", 0, 0, 0], ["In", "3a", 0, 0, 0.1957], ["In", "3a", 0, 0, 0.3977], ["In", "3a", 0, 0, 0.5945], ["In", "3a", 0, 0, 0.7967], ["P", "3a", 0, 0, 0.0484], ["P", "3a", 0, 0, 0.2455], ["P", "3a", 0, 0, 0.4475], ["P", "3a", 0, 0, 0.8464], ["Se", "3a", 0, 0, 0.645]], "relaxed_in": "r²SCAN+rVV10", "starting_structure": "a calculated one, made by putting other elements into a structure from the Materials Project or the Crystallography Open Database and relaxing it with the learned potential PET-OMat"}, "ground_state": {"method": "r²SCAN+rVV10", "program": "our DFT code", "energy_above_hull_meV_per_atom": 11, "magnetic_order": "none"}, "notes_on_the_results": {"notes": ["VASP then ran DD-RSH-CAM on five of the defect's structures and on the perfect cell, with the atoms held. Those are the states that were stable in r²SCAN or might become so, and the hybrid hasn't tested any other charge. The valence-band top is the perfect cell's highest level, moved by r²SCAN's step from its k-point to the true top, and the gap of 1.3 eV is DD-RSH-CAM's by our DFT code. DD-RSH-CAM's share of exact exchange falls from 100% at short range to 11% at long range, which is the inverse of the crystal's electronic permittivity, and is half way between at 0.4 Å.", "As the Fermi level rises through the gap, the defect's charge seems to go from +3 to +1, then −1. (+3/+1) lies 0.40 eV above the valence-band top and 0.94 eV below the conduction-band bottom. It takes more than one electron at once (negative U), and there the charge +2 lies 0.27 eV higher. (+1/−1) lies 1.27 eV above the valence-band top and 0.07 eV below the conduction-band bottom. It takes more than one electron at once, but there the charge 0 lies 0.02 eV higher, so near that a negative U isn't shown.", "Counting from the valence-band top, the study from r²SCAN+rVV10's energies, in HSE06's gap of 1.2 eV, has (+3/+1) at 0.15 eV; (+1/−1) at 1.01 eV. That puts (+3/+1) 1.10 eV and (+1/−1) 0.24 eV below HSE06's conduction-band bottom.", "At a charge of +3, its nearest Cd (at first 2.50 Å away) moves about 0.85 Å outwards, and its 3 nearest In (at first 2.55 Å away) move about 0.55 Å outwards. At a charge of +1, its nearest Cd (at first 2.50 Å away) moves about 0.85 Å inwards, and its 3 nearest In (at first 2.55 Å away) move by up to 0.4 Å outwards and 0.1 Å inwards. At a charge of −1, its nearest Cd (at first 2.50 Å away) moves about 0.65 Å inwards, and its 3 nearest In (at first 2.55 Å away) move about 0.3 Å inwards.", "The study in r²SCAN has these doubts, which the hybrid hasn't tested. With the Fermi level at the valence-band top, Se on P's site and a distant vacancy of Se together cost 0.8 eV less, so there this vacancy may turn into such a pair. A separate search, for the crystal's doping limits, found this defect lower, with a formation energy at the valence-band top of 2.62 eV at a charge of −1, though perhaps on another site. So a stable charge or a level may be missing or wrong here.", "The level (+1/−1) lies so near the conduction-band bottom that the charge −1 may not be stable.", "The remaining notes are on the crystal's structure and ground state.", "At its size, the gap in r²SCAN+rVV10 is typically 20 to 40% too narrow, by our tests, and can be under half the real one."]}, "run_times": {"this_property": ["Our DFT code, r²SCAN DFPT permittivity and Born charges with their ground state (10 atoms, 121 k-points, 484-point k-mesh for the density and further k-points of its own for the field's response): 80 s on 16 vCPUs (AMD EPYC).", "Our DFT code, RPA@r²SCAN dielectric matrix at one q-point with its ground state (10 atoms, 4 k-points, 1,085 empty bands, 150 eV screening cutoff): 25 s on 16 vCPUs (AMD EPYC).", "Our DFT code, DD-RSH-CAM single point (10 atoms, 100 k-points): 2.7 min on 16 vCPUs (AMD EPYC).", "Our DFT code, DD-RSH-CAM's screened stand-in single point with band energies (10 atoms, 100 k-points, bands at 1 k-point): 94 s on 16 vCPUs (AMD EPYC).", "Our DFT code, r²SCAN single point, 2 runs (10 atoms): 10 s (49 k-points) and 15 s (196 k-points) on 4 vCPUs.", "Our DFT code, r²SCAN single point with band energies, 2 runs (10 atoms, 121 k-points): 14 s (bands at 3 k-points) and 24 s (bands at 72 k-points) on 4 vCPUs (AMD EPYC).", "Our DFT code, HSE06 single point with band energies (10 atoms, 100 k-points, bands at 1 k-point): 2.1 min on 16 vCPUs (AMD EPYC).", "Our DFT code, r²SCAN single point with band energies (10 atoms, 100 k-points, bands at 4 k-points): 13 s on 4 vCPUs (AMD EPYC).", "Our DFT code, r²SCAN DFPT Γ-point phonons, permittivity and Born charges with their ground state (10 atoms, 121 k-points, 484-point k-mesh for the density and further k-points of its own for the field's response): 2.1 min on 16 vCPUs (AMD EPYC).", "pydefect, finite-size charge corrections, 20 runs: 2 to 4 s each on 4 vCPUs, summing to 52 s.", "Its runs, timed or not, include those on the perfect crystal, and the semilocal search for the defect's structures."]}}